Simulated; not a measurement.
{"formula": "Ti2Pd2SnGe", "space_group": "Pm", "property": "electric field gradients and quadrupole couplings", "method": {"name": "r²SCAN", "program": "dft", "known_error": "In our tests on 74 crystals, 83 quadrupole couplings of various elements lay typically 10% from the measured ones, and within 25% four times in five, though small ones can be far off."}, "notes": ["The gradients are for atoms at rest. Vzz is the tensor's principal value of largest size. A coupling is the size of eQVzz/h, for the isotope's tabulated quadrupole moment Q (Stone, IAEA, INDC(NDS)-0833, 2021). A site's number counts its element's sites in the structure's order.", "Spin–orbit coupling is left out, which can move the gradients at and beside Sn. In our tests it moved some heavy elements' by next to nothing, and Bi's in Bi₂Se₃ by over half.", "The remaining notes are on the crystal's structure and ground state.", "In an intermetallic compound, boride, carbide or silicide of a transition metal, the gap in r²SCAN can be too wide as well as too narrow."], "caution": "Some of these results are doubtful; see the notes after them.", "values": {"sites": {"Ti1": {"Vzz_1e21_V_per_m2": 0.3, "asymmetry": 0.6, "Vzz_axis": "along b", "isotope": "49Ti", "quadrupole_coupling_size_MHz": 1.81, "highest_NQR_line_MHz": 0.372}, "Ti2": {"Vzz_1e21_V_per_m2": 0.28, "asymmetry": 0.66, "Vzz_axis": "at 55° to its shortest bond (to Pd)", "isotope": "49Ti", "quadrupole_coupling_size_MHz": 1.68, "highest_NQR_line_MHz": 0.344}, "Ti3": {"Vzz_1e21_V_per_m2": 0.48, "asymmetry": 0.01, "Vzz_axis": "at 85° to its shortest bond (to Pd)", "isotope": "49Ti", "quadrupole_coupling_size_MHz": 2.88, "highest_NQR_line_MHz": 0.618}, "Ti4": {"Vzz_1e21_V_per_m2": -0.69, "asymmetry": 0.51, "Vzz_axis": "at 51° to its shortest bond (to Pd)", "isotope": "49Ti", "quadrupole_coupling_size_MHz": 4.12, "highest_NQR_line_MHz": 0.858}, "Ti5": {"Vzz_1e21_V_per_m2": 0.93, "asymmetry": 0.12, "Vzz_axis": "at 77° to its shortest bond (to Pd)", "isotope": "49Ti", "quadrupole_coupling_size_MHz": 5.53, "highest_NQR_line_MHz": 1.18}, "Ti6": {"Vzz_1e21_V_per_m2": 0.46, "asymmetry": 0.42, "Vzz_axis": "at 86° to its shortest bond (to Pd)", "isotope": "49Ti", "quadrupole_coupling_size_MHz": 2.77, "highest_NQR_line_MHz": 0.582}, "Ti7": {"Vzz_1e21_V_per_m2": 0.35, "asymmetry": 0.94, "Vzz_axis": "at 49° to its shortest bond (to Pd)", "isotope": "49Ti", "quadrupole_coupling_size_MHz": 2.12, "highest_NQR_line_MHz": 0.411}, "Ti8": {"Vzz_1e21_V_per_m2": 0.77, "asymmetry": 0.2, "Vzz_axis": "at 59° to its shortest bond (to Pd)", "isotope": "49Ti", "quadrupole_coupling_size_MHz": 4.63, "highest_NQR_line_MHz": 0.987}, "Pd1": {"Vzz_1e21_V_per_m2": null}, "Pd2": {"Vzz_1e21_V_per_m2": null}, "Pd3": {"Vzz_1e21_V_per_m2": null}, "Pd4": {"Vzz_1e21_V_per_m2": null}, "Pd5": {"Vzz_1e21_V_per_m2": null}, "Pd6": {"Vzz_1e21_V_per_m2": null}, "Pd7": {"Vzz_1e21_V_per_m2": null}, "Pd8": {"Vzz_1e21_V_per_m2": null}, "Sn1": {"Vzz_1e21_V_per_m2": 0.66, "asymmetry": 0.67}, "Sn2": {"Vzz_1e21_V_per_m2": 1.95, "asymmetry": 0.88}, "Sn3": {"Vzz_1e21_V_per_m2": 1.62, "asymmetry": 0.6}, "Sn4": {"Vzz_1e21_V_per_m2": -1.11, "asymmetry": 0.74}, "Ge1": {"Vzz_1e21_V_per_m2": -0.72, "asymmetry": 0.1, "isotope": "73Ge", "quadrupole_coupling_size_MHz": 3.39, "highest_NQR_line_MHz": 0.565}, "Ge2": {"Vzz_1e21_V_per_m2": -1.18, "asymmetry": 0.32, "isotope": "73Ge", "quadrupole_coupling_size_MHz": 5.61, "highest_NQR_line_MHz": 0.927}, "Ge3": {"Vzz_1e21_V_per_m2": 0.93, "asymmetry": 0.31, "isotope": "73Ge", "quadrupole_coupling_size_MHz": 4.42, "highest_NQR_line_MHz": 0.73}, "Ge4": {"Vzz_1e21_V_per_m2": -0.9, "asymmetry": 0.77, "isotope": "73Ge", "quadrupole_coupling_size_MHz": 4.27, "highest_NQR_line_MHz": 0.675}}}, "structure": {"cell": {"a": 10.472, "b": 4.273, "c": 10.484, "beta": 109.5}, "sites": [["Ti", "1a", 0, 0, 0], ["Ti", "1a", 0.2423, 0, 0.7519], ["Ti", "1a", 0.4917, 0, 0.4865], ["Ti", "1a", 0.7481, 0, 0.2466], ["Ti", "1b", 0.1191, 0.5, 0.3636], ["Ti", "1b", 0.368, 0.5, 0.1218], ["Ti", "1b", 0.627, 0.5, 0.877], ["Ti", "1b", 0.8674, 0.5, 0.6207], ["Pd", "1a", 0.2411, 0, 0.9985], ["Pd", "1a", 0.4961, 0, 0.7466], ["Pd", "1a", 0.7373, 0, 0.4885], ["Pd", "1a", 0.9967, 0, 0.2406], ["Pd", "1b", 0.1187, 0.5, 0.6292], ["Pd", "1b", 0.3677, 0.5, 0.3621], ["Pd", "1b", 0.6287, 0.5, 0.1292], ["Pd", "1b", 0.8792, 0.5, 0.8793], ["Sn", "1a", 0.4962, 0, 0.9986], ["Sn", "1a", 0.7473, 0, 0.7461], ["Sn", "1a", 0.9949, 0, 0.495], ["Sn", "1b", 0.3686, 0.5, 0.6185], ["Ge", "1a", 0.2448, 0, 0.2452], ["Ge", "1b", 0.1217, 0.5, 0.8743], ["Ge", "1b", 0.6186, 0.5, 0.3699], ["Ge", "1b", 0.8725, 0.5, 0.1224]], "relaxed_in": "r²SCAN", "starting_structure": "a calculated one from the Open Quantum Materials Database"}, "ground_state": {"method": "r²SCAN", "program": "dft", "energy_above_hull_meV_per_atom": 47, "magnetic_order": "none"}, "notes_on_the_results": {"notes": ["In 10²¹ V/m², Vzz comes out as +1.56 (asymmetry 0.04) at Pd1, +0.65 (asymmetry 0.06) at Pd2, −1.93 (asymmetry 0.96) at Pd3, +1.58 (asymmetry 0.33) at Pd4, −1.25 (asymmetry 0.48) at Pd5, +1.23 (asymmetry 0.00) at Pd6, −1.97 (asymmetry 0.81) at Pd7 and −2.21 (asymmetry 0.96) at Pd8. That isn't given as a value, since it's what is left of large parts that cancel, on which our codes have disagreed.", "Where the asymmetry is near 1, Vzz's sign and axis say little."]}, "run_times": {"this_property": ["r²SCAN single point with electric field gradients (24 atoms, 84 k-points): 42 s on 16 vCPUs (AMD EPYC)."]}}